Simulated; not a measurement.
{"formula": "BaAs", "space_group": "P-62m", "property": "effective masses", "method": {"name": "r²SCAN+rVV10 without spin–orbit coupling or phonons, as the bare bands' conductivity masses, averaged over each edge's carriers at 300 K", "program": "The DFT code and BoltzTraP2 26.3.1", "known_error": "In our tests against HSE06 with spin–orbit coupling, r²SCAN's mean masses were 8% off for the electrons of 12 semiconductors and 13% off for the holes of nine, which were mostly too light."}, "notes": ["A carrier's mass is the harmonic mean over directions.", "The distance to the next band is the least at one k-point, among the states within 0.1 eV of the edge.", "Spin–orbit coupling splits a degenerate valence top, and can make the holes' density-of-states mass lighter."], "caution": "The crystal's structure or ground state is in some doubt; see the notes after the results.", "values": {"electron_mass_mₑ": 0.3, "electron_masses_by_direction_mₑ": {"in the ab plane": 0.93, "along c": 0.13}, "electron_density_of_states_mass_mₑ": 0.45, "effective_density_of_conduction_states_at_300_K_per_cm3": 7.6e+18, "conduction_bottom_at": "A", "distance_to_the_next_conduction_band_eV": 0.43, "hole_mass_mₑ": 1.3, "hole_masses_by_direction_mₑ": {"in the ab plane": 2.1, "along c": 0.72}, "hole_density_of_states_mass_mₑ": 1.9, "effective_density_of_valence_states_at_300_K_per_cm3": 6.7e+19, "valence_top_at": "Γ", "distance_to_the_next_valence_band_eV": 0.0}, "structure": {"cell": {"a": 8.707, "c": 6.535}, "sites": [["Ba", "3f", 0.3066, 0, 0], ["Ba", "3g", 0.6424, 0, 0.5], ["As", "2e", 0, 0, 0.3108], ["As", "4h", "1/3", "2/3", 0.1951]], "relaxed_in": "r²SCAN+rVV10", "starting_structure": "a calculated one, made by putting other elements into a structure from the Materials Project or the Crystallography Open Database and relaxing it with the learned potential PET-OMat"}, "ground_state": {"method": "r²SCAN+rVV10", "program": "dft", "energy_above_hull_meV_per_atom": 1, "magnetic_order": "none"}, "notes_on_the_results": {"notes": ["Two bands meet at the valence top.", "The remaining notes are on the crystal's structure and ground state.", "At its size, the gap in r²SCAN+rVV10 is typically 20 to 40% too narrow, by our tests, and can be under half the real one."]}, "run_times": {"this_property": ["r²SCAN+rVV10 single point with band energies, 6 runs (12 atoms, 80 k-points): from 11 s (bands at 20 k-points) to 45 s (bands at 320 k-points) on 16 vCPUs (AMD EPYC), summing to 3.0 min.", "BoltzTraP2, band interpolation and Boltzmann transport (12 atoms, 6 bands, 351 irreducible k-points): 9 s on 4 vCPUs (Intel Xeon).", "Together these used 49 vCPU-minutes."]}}